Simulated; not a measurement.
{"formula": "CaLaAuTe3", "space_group": "Cmcm", "property": "refractive index and optical absorption", "method": {"name": "r²SCAN+rVV10 by independent particles, moved to HSE06's gap, without excitons, local fields, phonons or spin–orbit coupling", "program": "dft", "known_error": "In our tests on 54 crystals with direct gaps over 1.2 eV, it missed the refractive index measured below the gap by 3% on average, while Abbe numbers were about a quarter too high, and absorption near the edge was often only half the measured."}, "notes": ["If p, d or f levels of Au and Te form a band edge, spin–orbit coupling mixes them, which can brighten a weak or forbidden transition, though not one that parity forbids. r²SCAN+rVV10 misplaces the f levels of La, so the transitions from or to them are unreliable.", "The onsets share the error of HSE06's gap. In our tests on 150 semiconductors to which it gave 1 to 4 eV, HSE06 missed the measured gap by 0.3 eV on average, and was up to about 1 eV too narrow in ionic ones.", "Coordinates of k are in the reciprocal axes of the conventional cell.", "The remaining notes are on the crystal's structure and ground state.", "Without spin–orbit coupling, a narrow gap in r²SCAN+rVV10 of a compound of Sb, Te, Hg or Tl can be too wide as well as too narrow.", "With spin–orbit coupling a gap in r²SCAN+rVV10 is usually too narrow, so it needn't be nearer the real one than the gap without."], "caution": "Some of these results are doubtful; see the notes after them.", "structure": {"cell": {"a": 4.347, "b": 14.545, "c": 11.681}, "sites": [["Ca", "4c", 0, 0.234, 0.25], ["La", "4a", 0, 0, 0], ["Au", "4c", 0, 0.5282, 0.25], ["Te", "4c", 0, 0.9031, 0.25], ["Te", "8f", 0, 0.348, 0.571]], "relaxed_in": "r²SCAN+rVV10", "starting_structure": "a calculated one from the Alexandria database"}, "values": {"refractive_index_at_long_wavelengths": 3.07, "electronic_permittivity": 9.43, "refractive_index_at_589_nm": 3.7, "refractive_index_at_589_nm_by_polarisation": {"along a": 3.7, "along b": 3.75, "along c": 3.66}, "birefringence_at_long_wavelengths": 0.091, "birefringence_at_589_nm": 0.088, "abbe_number": null, "onset_of_direct_absorption_at_1_per_μm_eV": 1.7, "onset_above_band_gap_eV": 0.42, "onset_of_direct_absorption_at_10_per_μm_eV": 2.4, "direct_absorption_at_589_nm_per_μm": 4.8, "efficiency_of_an_ideal_solar_cell_0.5_μm_thick_by_direct_absorption_percent": 22.3}, "ground_state": {"method": "r²SCAN+rVV10", "program": "dft", "energy_above_hull_meV_per_atom": 86, "magnetic_order": "none"}, "notes_on_the_results": {"notes": ["Every transition is moved up by 0.28 eV, which makes the least direct gap 1.42 eV, as in HSE06. The band gap in HSE06 is 1.27 eV, and without phonons nothing is absorbed between the two.", "The transition across r²SCAN+rVV10's least direct gap, at a point near k = (0, 0.67, 0), is weak: its Kane energy 2|p|²/m is 0.08 eV, as a mean over polarisations (0.25 along a, 0.00 along b and 0.00 along c). The first transition at that point whose mean Kane energy is 1 eV or more lies 0.91 eV higher.", "The polarisations' onsets lie close together: their spread, from where one reaches 1 per μm to where all do, is 0.03 eV.", "Up to 8 eV, the mean ε₂, smoothed, has a peak of 15 at 3.2 eV.", "Light of 589 nm lies above the direct gap, so the index there is the real part of a complex one, which we haven't tested and which can change fast with the wavelength. The mean index rises by 0.5169 from 656 to 486 nm, for an Abbe number of 5.2, which doesn't count, since the crystal absorbs at or near those wavelengths.", "Sunlight (AM1.5G) offers 36.6 mA/cm² above the band gap of 1.27 eV, of which a film 500 nm thick on a mirror, with no reflection at its front, absorbs 25.0 by direct transitions. With only the radiative loss of a perfect absorber with that gap, a film's efficiency would be 22.3%.", "Spin–orbit coupling, which is left out, narrows the least direct gap by 0.19 eV, and may move the onsets by as much. The absorption at 589 nm could then be much stronger."]}, "run_times": {"this_property": ["HSE06 single point with band energies (12 atoms, 48 k-points, bands at 2 k-points): 47 s on 16 vCPUs (AMD EPYC).", "r²SCAN+rVV10 single point with independent-particle optics, 2 runs (12 atoms, 81 k-points): 49 s (1 k-point for the optics, 54 empty bands) and 16 min (99 empty bands) on 4 vCPUs (AMD EPYC).", "Together these used 81 vCPU-minutes."]}}